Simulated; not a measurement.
{"formula": "ZnSnF6", "space_group": "P-31c", "property": "refractive index and optical absorption", "method": {"name": "r²SCAN by independent particles, moved to HSE06's gap, without excitons, local fields, phonons or spin–orbit coupling", "program": "dft", "known_error": "In our tests on 54 crystals with direct gaps over 1.2 eV, it missed the refractive index measured below the gap by 3% on average, while Abbe numbers were about a quarter too high, and absorption near the edge was often only half the measured."}, "notes": ["The onsets rest on HSE06's gap, which is too narrow in such halides, and leave out excitons, which lower a real edge and so take back part of that error. In our tests on five, that gap lay from 1.5 eV under the measured edge of absorption to 0.3 above it.", "The remaining notes are on the crystal's structure and ground state.", "The gap of a halide in r²SCAN is typically 25 to 35% too narrow, by our tests."], "caution": "The crystal's structure or ground state is in some doubt; see the notes after the results.", "values": {"refractive_index_at_long_wavelengths": 1.48, "electronic_permittivity": 2.18, "refractive_index_at_589_nm": 1.49, "refractive_index_at_589_nm_by_polarisation": {"across c": 1.48, "along c": 1.49}, "birefringence_at_long_wavelengths": 0.007, "birefringence_at_589_nm": 0.007, "abbe_number": 80, "onset_of_direct_absorption_at_1_per_μm_eV": 7.01, "onset_above_band_gap_eV": 0.66, "onset_of_direct_absorption_at_10_per_μm_eV": 7.64, "direct_absorption_at_589_nm_per_μm": 0, "efficiency_of_an_ideal_solar_cell_0.5_μm_thick_by_direct_absorption_percent": 0.0}, "structure": {"cell": {"a": 5.024, "c": 9.459}, "sites": [["Zn", "2c", "1/3", "2/3", 0.25], ["Sn", "2b", 0, 0, 0], ["F", "12i", 0.0251, 0.3311, 0.1221]], "relaxed_in": "r²SCAN", "starting_structure": "a calculated one from the Alexandria database"}, "ground_state": {"method": "r²SCAN", "program": "dft", "energy_above_hull_meV_per_atom": 7, "magnetic_order": "none"}, "notes_on_the_results": {"notes": ["Every transition is moved up by 1.71 eV, which makes the least direct gap 6.35 eV, as in HSE06. That is also its band gap.", "The transition across r²SCAN's least direct gap, at Γ, is forbidden or nearly so: its Kane energy 2|p|²/m is under 0.01 eV. The first transition at that point whose mean Kane energy is 1 eV or more lies 1.04 eV higher.", "Direct absorption that is under 1 per μm, but can still matter in a thick piece, begins at the least direct gap of 6.35 eV.", "The polarisations' onsets lie close together: their spread, from where one reaches 1 per μm to where all do, is 0.01 eV.", "Up to 13 eV, the mean ε₂, smoothed by 0.1 eV, has a peak of 1.5 at 8.6 eV.", "The remaining notes are on the crystal's structure and ground state.", "The crystal lies 7 meV per atom above another structure of this formula, one from the Materials Project in space group R-3."]}, "run_times": {"this_property": ["HSE06 single point with band energies (16 atoms, 32 k-points, bands at 1 k-point): 14 s on 16 vCPUs (AMD EPYC).", "r²SCAN single point with independent-particle optics (16 atoms, 108 k-points, 114 bands, k·p interpolation between the k-points): 37 s on 4 vCPUs (AMD EPYC).", "r²SCAN single point with independent-particle optics (16 atoms, 108 k-points, 1 k-point for the optics, 30 empty bands): 14 s on 4 vCPUs (AMD EPYC).", "Together these used 7.1 vCPU-minutes."]}}